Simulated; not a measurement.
{"formula": "Ce2Mg17Ru4", "space_group": "I-42m", "property": "electric field gradients and quadrupole couplings", "method": {"name": "r²SCAN", "program": "dft", "known_error": "In our tests on 74 crystals, 83 quadrupole couplings of various elements lay typically 10% from the measured ones, and within 25% four times in five, though small ones can be far off."}, "notes": ["The gradients are for atoms at rest. Vzz is the tensor's principal value of largest size. A coupling is the size of eQVzz/h, for the isotope's tabulated quadrupole moment Q (Stone, IAEA, INDC(NDS)-0833, 2021). A site's number counts its element's sites in the structure's order.", "Spin–orbit coupling is left out, which can move the gradients at and beside Ce. In our tests it moved some heavy elements' by next to nothing, and Bi's in Bi₂Se₃ by over half.", "The remaining notes are on the crystal's structure and ground state.", "r²SCAN leaves the 4f electron of trivalent Ce at the Fermi level, which can make an insulator a metal. A partly filled 4f shell has several states in r²SCAN, and a calculation can end in one that is up to 0.1 eV per atom above the lowest."], "caution": "Some of these results are doubtful; see the notes after them.", "structure": {"cell": {"a": 9.832, "c": 10.036}, "sites": [["Ce", "4e", 0, 0, 0.3545], ["Mg", "2a", 0, 0, 0], ["Mg", "8g", 0.3264, 0, 0.5], ["Mg", "8i", 0.2163, 0.2163, 0.0691], ["Mg", "16j", 0.0538, 0.2973, 0.8106], ["Ru", "8i", 0.1627, 0.1627, 0.3353]], "relaxed_in": "r²SCAN", "starting_structure": "a calculated one from the Materials Project"}, "values": {"sites": {"Ce": {"Vzz_1e21_V_per_m2": null}, "Mg1": {"Vzz_1e21_V_per_m2": 0.54, "asymmetry": 0.0, "Vzz_axis": "along c", "isotope": "25Mg", "quadrupole_coupling_size_MHz": 2.58, "highest_NQR_line_MHz": 0.773}, "Mg2": {"Vzz_1e21_V_per_m2": -2.31, "asymmetry": 0.49, "Vzz_axis": "at 35° to its shortest bond (to Ru)", "isotope": "25Mg", "quadrupole_coupling_size_MHz": 11.1, "highest_NQR_line_MHz": 3.19}, "Mg3": {"Vzz_1e21_V_per_m2": -2.59, "asymmetry": 0.11, "Vzz_axis": "towards a neighbouring Ru", "isotope": "25Mg", "quadrupole_coupling_size_MHz": 12.5, "highest_NQR_line_MHz": 3.73}, "Mg4": {"Vzz_1e21_V_per_m2": -2.3, "asymmetry": 0.16, "Vzz_axis": "at 17° to its shortest bond (to Ru)", "isotope": "25Mg", "quadrupole_coupling_size_MHz": 11.1, "highest_NQR_line_MHz": 3.3}, "Ru": {"Vzz_1e21_V_per_m2": 15.7, "asymmetry": 0.08, "isotope": "101Ru", "quadrupole_coupling_size_MHz": 175, "highest_NQR_line_MHz": 52.4}}}, "ground_state": {"method": "r²SCAN", "program": "dft", "energy_above_hull_meV_per_atom": 0, "magnetic_order": "none"}, "notes_on_the_results": {"notes": ["In 10²¹ V/m², Vzz comes out as +32.2 (asymmetry 0.67) at Ce. That isn't given as a value, since the f shell may be partly filled, and this calculation can't be relied on for which of its orbitals are filled.", "At Ru, a coarser mesh of k-points may change the gradient by up to a quarter, or by 0.04 × 10²¹ V/m² where it is small."]}, "run_times": {"this_property": ["r²SCAN single point with electric field gradients, 2 runs (23 atoms): 33 s (192 k-points) and 63 s (8×8×8 k-mesh) on 16 vCPUs (AMD EPYC)."]}}